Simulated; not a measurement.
{"formula": "MgPd6Pt", "space_group": "P4/mmm", "property": "magnetic ground state among collinear orders", "method": {"name": "r²SCAN", "program": "dft", "known_error": "On metals with no moment on V to Ni or in an f shell in our tests, it told rightly whether a magnet has a net moment or is an antiferromagnet in 4 of 7, gave moments to 7 of 18 that have no magnetic order, and made weak magnets' moments several times too large. Its competing phases and elements may have used any of our builds. Put on one zero, their energies agreed within 0.13 meV per atom in nine of ten, but about one magnetic run in fifty ended in another state."}, "notes": ["The moments are spins alone, and a site's is that within a sphere whose radius is about 0.4 of its atom's shortest bond.", "A label such as Pd1 counts that element's sites, in the structure's order.", "The values with spin–orbit coupling rest on a further run, with no atom moved and the spins started along c. All the others leave it out."], "caution": "Some of these results are doubtful; see the notes after them.", "structure": {"cell": {"a": 5.494, "c": 3.997}, "sites": [["Mg", "1a", 0, 0, 0], ["Pd", "2f", 0, 0.5, 0], ["Pd", "4k", 0.2505, 0.2505, 0.5], ["Pt", "1c", 0.5, 0.5, 0]], "relaxed_in": "r²SCAN", "starting_structure": "a calculated one from the Alexandria database"}, "values": {"magnetic_order": "ferromagnetic", "kind_of_order_is_decided_in_this_method": false, "net_moment_μB_per_formula_unit": 1.2, "magnetisation_T": 0.12, "site_moments_μB": {"Pd1": 0.17, "Pd2": 0.18, "Pt": 0.21}, "spin_polarisation_at_fermi_level_percent": -35, "with_spin_orbit": {"sizes_of_spin_moments_μB": {"Pt": 0.0}, "net_spin_moment_μB_per_formula_unit": 0.0}, "without_it_on_the_same_k_points": {"sizes_of_spin_moments_μB": {"Pt": 0.16}, "net_spin_moment_μB_per_formula_unit": 0.81}, "list_of_orders": [{"order": "parallel spins (0.1 μB on Pd)", "energy_meV_per_magnetic_atom": 0}, {"order": "no moments", "energy_meV_per_magnetic_atom": 0.5}]}, "ground_state": {"method": "r²SCAN", "program": "dft", "energy_above_hull_meV_per_atom": 41}, "notes_on_the_results": {"notes": ["By their coarse meshes of k-points, the list's energies can be several meV off.", "The polarisation is averaged over about 0.1 eV, and is negative since it favours the minority spin.", "The crystal lies 41 meV per atom above another structure of this formula, one built by analogy with a form of LiPd₆Pt, in space group Fm-3m.", "The magnetic order is undecided, since the lowest states are too close to rank with confidence. One of them has no moments, and the values are for another. DFT often gives a metal weak moments that the real one lacks, so this one's may not be real.", "This is the lowest state found from eight collinear starts. The list's distances and energies, per Pd or Pt atom, are from rougher runs with fewer k-points, on the structure relaxed from parallel spins. With the full k-points, and relaxed only where that promised a gain, the best other state lies 1.1 meV per Pd or Pt atom higher.", "Its states at the Fermi level have no value with spin–orbit coupling, since the ground state and the further runs with it and without it don't all have the same net moment, which may or may not be the coupling's doing.", "The moments vanish in a run with spin–orbit coupling, so the magnetic order that is given may exist only without it."]}}